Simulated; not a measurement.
{"formula": "SrMoO4", "space_group": "I4_1/a", "property": "point defect", "of": {"defect": "O vacancy"}, "method": {"name": "HSE06 supercell at one k-point, with the atoms held where r²SCAN left them after a search in PBEsol, and corrected for its size", "program": "VASP 6.6.1, with our DFT code for the band gap and the permittivities, and pydefect 0.10.1 for the correction", "known_error": "Seven anion vacancies' levels were 0.5 eV from measured ones on average."}, "notes": ["Charges from +2 to 0 were calculated, in a supercell of 60 atoms whose images lie 10.4 Å apart. There, at one mean-value k-point, away from Γ, VASP relaxed five defect structures with PBEsol, and then, with r²SCAN, the best at each charge that the defect held. A relaxation stops, often at its first step in the second functional, once it is predicted to gain under 4 meV more in the first or 8 meV in the second, and that gain is counted. One that runs out of steps may have up to 50 meV left. The size correction (after Kumagai and Oba) uses a static permittivity of 7.9 to 9.9 by axis.", "In such a compound of Mo, HSE06's gap may be too wide as well as too narrow, and the levels' depths err with it.", "The remaining notes are on the crystal's structure and ground state.", "In a wide-gap oxide of Ti, V, Nb, Ta, Mo or W, the gap in r²SCAN is typically 0 to 15% below the measured edge of absorption, by our tests."], "caution": "Some of these results are doubtful; see the notes after them.", "values": {"host_band_gap_eV": 5.25, "stable_charges": [2, 1, 0], "further_charges_may_be_stable": true, "transition_levels": [{"charges": "+2/+1", "above_valence_band_eV": 2.37, "below_conduction_band_eV": 2.88}, {"charges": "+1/0", "above_valence_band_eV": 3.55, "below_conduction_band_eV": 1.69}]}, "structure": {"origin_choice": 2, "cell": {"a": 5.411, "c": 11.984}, "sites": [["Sr", "4a", 0, 0.25, 0.125], ["Mo", "4b", 0, 0.25, 0.625], ["O", "16f", 0.1379, 0.0137, 0.7065]], "relaxed_in": "r²SCAN", "starting_structure": "a measured one from the Crystallography Open Database"}, "ground_state": {"method": "r²SCAN", "program": "our DFT code", "energy_above_hull_meV_per_atom": 0, "magnetic_order": "none"}, "notes_on_the_results": {"notes": ["VASP then ran HSE06 on three of the defect's structures and on the perfect cell, with the atoms held. Those are the states that were stable in r²SCAN or might become so, and the hybrid hasn't tested any other charge. The valence-band top is the perfect cell's highest level, moved by r²SCAN's step from its k-point to the true top, and the gap of 5.2 eV is HSE06's by our DFT code.", "As the Fermi level rises through the gap, the defect's charge goes from +2 to +1, then 0. (+2/+1) lies 2.37 eV above the valence-band top and 2.88 eV below the conduction-band bottom. (+1/0) lies 3.55 eV above the valence-band top and 1.69 eV below the conduction-band bottom. No negative state was found to be stable in the gap.", "Counting from the valence-band top, the study from r²SCAN's energies, in the same gap, has (+2/+1) at 2.34 eV; (+1/0) at 3.56 eV.", "At a charge of +2, its nearest Mo (at first 1.77 Å away) moves about 0.1 Å outwards. At a charge of +1, with one unpaired electron and 84% of the atoms' spin on one Mo, its nearest Mo (at first 1.77 Å away) moves about 0.05 Å outwards. At a charge of 0, its nearest Mo (at first 1.77 Å away) moves about 0.05 Å outwards.", "At a charge of +2, HSE06 leaves a force of 0.8 eV/Å, net of any in the perfect cell, on an atom, so that state might gain up to some tenths of an eV by relaxing.", "No run was made at a negative charge, since the search stops where PBEsol shows no level of the defect's own for more electrons, so such a state isn't ruled out.", "The remaining notes are on the crystal's structure and ground state.", "Learned potentials relaxed some other structures of this formula and put them higher, and DFT didn't calculate them, so one may still be lower."]}, "run_times": {"this_property": ["Our DFT code, r²SCAN single point (12 atoms, 75 k-points): 3 s on 4 vCPUs (AMD EPYC).", "Our DFT code, HSE06 single point with band energies (12 atoms, 32 k-points, bands at 1 k-point): 15 s on 16 vCPUs (AMD EPYC).", "Our DFT code, r²SCAN single point with band energies (12 atoms, 128 k-points, bands at 4 k-points): 11 s on 4 vCPUs (AMD EPYC).", "Our DFT code, r²SCAN DFPT Γ-point phonons, permittivity and Born charges with their ground state (12 atoms, 75 k-points, 75-point k-mesh for the density and further k-points of its own for the field's response): 11 s on 16 vCPUs (AMD EPYC).", "pydefect, finite-size charge corrections, 8 runs: 2 to 3 s each on 4 vCPUs (Intel Xeon), summing to 17 s.", "Its runs, timed or not, include those on the perfect crystal, and the semilocal search for the defect's structures."]}}